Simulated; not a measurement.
{"formula": "IrNb4Se10", "space_group": "P-1", "property": "Mössbauer parameters", "of": {"nucleus": "193Ir"}, "method": {"name": "r²SCAN+rVV10", "program": "dft", "known_error": "These runs use's own PAW data, which differ from the ground state's."}, "notes": ["Spin–orbit coupling is left out, which can move the gradients at and beside Ir. In our tests it moved some heavy elements' by next to nothing, and Bi's in Bi₂Se₃ by over half.", "Where the asymmetry is near 1, the signs and Vzz's axis say little."], "caution": "The crystal's structure or ground state is in some doubt; see the notes after the results.", "structure": {"cell": {"a": 6.052, "b": 7.242, "c": 8.811, "alpha": 69.82, "beta": 69.91, "gamma": 88.4}, "sites": [["Ir", "1a", 0, 0, 0], ["Nb", "2i", 0.2407, 0.4056, 0.5934], ["Nb", "2i", 0.3281, 0.8034, 0.2046], ["Se", "2i", 0.0612, 0.7502, 0.5073], ["Se", "2i", 0.0979, 0.6455, 0.0916], ["Se", "2i", 0.2802, 0.1594, 0.0866], ["Se", "2i", 0.3299, 0.0524, 0.7145], ["Se", "2i", 0.4891, 0.5523, 0.7125]], "relaxed_in": "r²SCAN+rVV10", "starting_structure": "a calculated one from the Materials Project"}, "values": {"sites": {"Ir": {"isomer_shift_mm_per_s": -1.14, "quadrupole_splitting_mm_per_s": -2.14, "Vzz_1e21_V_per_m2": -12.5, "asymmetry": 0.82, "Vzz_axis": "towards a neighbouring Se"}}}, "ground_state": {"method": "r²SCAN+rVV10", "program": "dft", "energy_above_hull_meV_per_atom": 70, "magnetic_order": "none", "kind_of_order_is_decided_in_this_method": false}, "notes_on_the_results": {"notes": ["The parameters are for atoms at rest. Velocities are for the γ ray of 73 keV. The splitting has the sign of eQVzz, for the ground level's tabulated quadrupole moment Q of +751 mb (Stone, IAEA, INDC(NDS)-0833, 2021).", "By Löwdin's projections in the DFT code, Ir's d orbitals hold 7.90 electrons, and dxy + dx²−y² − (dxz + dyz)/2 − dz² is −0.14, with z along the axis of Vzz. These counts move charge from anions to cations, so they compare only between sites with like neighbours, and to about 0.03 electron. A positive imbalance makes Vzz more positive, but uneven p orbitals, which aren't counted, often outweigh it.", "The isomer shift is against Ir metal, from the density at the nucleus by a straight line that is fitted to the measured shifts of 7 sites. So few sites make the known error itself unsure, and five of them are complex ions, which we calculated in salts of our own choice.", "The remaining notes are on the crystal's structure and ground state.", "The magnetic order is undecided, since the lowest states are too close to rank with confidence."]}, "run_times": {"this_property": ["r²SCAN+rVV10 single point with electric field gradients (15 atoms, 630 k-points): 1.9 min on 16 vCPUs (Intel Xeon).", "r²SCAN+rVV10 single point with electric field gradients on a coarser k-mesh as a check (15 atoms, 288 k-points): 1.7 min on 16 vCPUs (Intel Xeon).", "r²SCAN+rVV10 single point (15 atoms, 288 k-points): 74 s on 16 vCPUs (Intel Xeon).", "Together these used 78 vCPU-minutes."]}}